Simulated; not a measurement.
{"formula": "Cs2Ac2ZrSe6", "space_group": "C2/m", "property": "point defect", "of": {"defect": "Ac vacancy"}, "method": {"name": "HSE06 supercell at one k-point, with the atoms held where r²SCAN+rVV10 left them after a search in PBEsol, and corrected for its size", "program": "VASP 6.6.1, with our DFT code for the band gap and the permittivities, and pydefect 0.10.1 for the correction", "known_error": "This sort of defect wasn't checked systematically, but donors' levels deeper than 0.1 eV were 0.3 eV from measured ones on average, and anion vacancies' 0.5 eV."}, "notes": ["Charges from +3 to −3 were calculated, in a supercell of 55 atoms whose images lie 12.9 Å apart. There, at one mean-value k-point, away from Γ, VASP relaxed 50 defect structures with PBEsol, and then, with r²SCAN+rVV10, the best at each charge that the defect held. A relaxation stops, often at its first step in the second functional, once it is predicted to gain under 4 meV more in the first or 8 meV in the second, and that gain is counted. One that runs out of steps may have up to 50 meV left. The size correction (after Kumagai and Oba) uses a static permittivity of 6.8 to 16.9 by axis.", "At a charge of −1 or above, the vacancy's holes can bond the anions around it in many ways. So further starting structures brought those anions together, or moved one towards the empty site. The most promising new structures, if any, were also relaxed in r²SCAN+rVV10, and count where it finds them clearly lower. A still lower one isn't ruled out.", "Only the nearest neighbours are listed, so longer bonds may be left out.", "The remaining notes are on the crystal's structure and ground state.", "The gap in r²SCAN+rVV10 is typically 20 to 30% too narrow, by our tests.", "With spin–orbit coupling a gap in r²SCAN+rVV10 is usually too narrow, so it needn't be nearer the real one than the gap without."], "caution": "Some of these results are doubtful; see the notes after them.", "values": {"host_band_gap_eV": 2.68, "stable_charges": [3, 1, -1, -3], "transition_levels": [{"charges": "+3/+1", "above_valence_band_eV": 0.67, "below_conduction_band_eV": 2.01}, {"charges": "+1/-1", "above_valence_band_eV": 1.1, "below_conduction_band_eV": 1.58}, {"charges": "-1/-3", "above_valence_band_eV": 1.57, "below_conduction_band_eV": 1.11}]}, "structure": {"cell": {"a": 7.598, "b": 12.943, "c": 8.81, "beta": 107.26}, "sites": [["Cs", "4g", 0, 0.174, 0], ["Ac", "4h", 0, 0.334, 0.5], ["Zr", "2c", 0, 0, 0.5], ["Se", "4i", 0.2288, 0, 0.3124], ["Se", "8j", 0.2149, 0.149, 0.6884]], "relaxed_in": "r²SCAN+rVV10", "starting_structure": "a calculated one from the Alexandria database"}, "ground_state": {"method": "r²SCAN+rVV10", "program": "our DFT code", "energy_above_hull_meV_per_atom": 68, "magnetic_order": "none"}, "notes_on_the_results": {"notes": ["VASP then ran HSE06 on seven of the defect's structures and on the perfect cell, with the atoms held. Those are the states that were stable in r²SCAN or might become so, and the hybrid hasn't tested any other charge. The valence-band top is the perfect cell's highest level, moved by r²SCAN's step from its k-point to the true top, and the gap of 2.7 eV is HSE06's by our DFT code. These values leave out spin–orbit coupling, which narrows the ground state's gap by 0.14 eV.", "As the Fermi level rises through the gap, the defect's charge goes from +3 to +1, then −1, then −3. (+3/+1) lies 0.67 eV above the valence-band top and 2.01 eV below the conduction-band bottom. It takes more than one electron at once (negative U), and there the charge +2 lies 0.24 eV higher. (+1/−1) lies 1.10 eV above the valence-band top and 1.58 eV below the conduction-band bottom. It takes more than one electron at once (negative U), and there the charge 0 lies 0.48 eV higher. (−1/−3) lies 1.57 eV above the valence-band top and 1.11 eV below the conduction-band bottom. It takes more than one electron at once (negative U), and there the charge −2 lies 0.31 eV higher.", "Counting from the valence-band top, the study from r²SCAN+rVV10's energies, in the same gap, has (+3/+1) at 0.54 eV; (+1/−1) at 1.03 eV; (−1/−3) at 1.42 eV.", "At a charge of −3, its 6 nearest Se (at first 3.10 Å away) move about 0.15 Å outwards. At a charge of −1, its 6 nearest Se (at first 3.10 Å away) move by up to 0.1 Å outwards and 0.7 Å inwards, and two Se have formed a bond of 2.39 Å. At a charge of +1, one Se atom nearby moves 2.9 Å, into the empty site, and then has 2 Se at 2.42 to 2.46 Å. At a charge of +3, one Se atom nearby moves 3.0 Å, into the empty site, and then has 2 Se at 2.41 to 2.46 Å, and 5 atoms have between them formed 3 Se–Se bonds of 2.38 to 2.46 Å.", "HSE06 often makes so wide a gap too narrow, by a few tenths of an eV or, in the widest, by over 2 eV, so levels may lie further from one edge or both than is given, and one just inside the true gap may be missed."]}, "run_times": {"this_property": ["Our DFT code, r²SCAN single point, 2 runs (11 atoms): 26 s (3×3×3 k-mesh) and 26 s (100 k-points) on 4 vCPUs.", "Our DFT code, r²SCAN single point with band energies (11 atoms, 3×3×3 k-mesh, bands at 77 k-points): 9 s on 16 vCPUs (AMD EPYC).", "Our DFT code, r²SCAN single point with band energies, 2 runs (11 atoms): 16 s (3×3×3 k-mesh, bands at 10 k-points) and 47 s (48 k-points, bands at 4 k-points) on 4 vCPUs.", "Our DFT code, HSE06 single point with band energies (11 atoms, 3×3×3 k-mesh, bands at 3 k-points): 99 s on 32 vCPUs (AMD EPYC).", "Our DFT code, r²SCAN DFPT Γ-point phonons, permittivity and Born charges with their ground state (11 atoms, 45 k-points, 144-point k-mesh for the field's response in a reduced basis): 19 min on 16 vCPUs (Intel Xeon).", "pydefect, finite-size charge corrections, 62 runs: 2 to 4 s each on 4 vCPUs, summing to 2.3 min.", "Its runs, timed or not, include those on the perfect crystal, and the semilocal search for the defect's structures."]}}